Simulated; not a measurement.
{"formula": "AgZnAsO4", "space_group": "I-4", "property": "Seebeck coefficient against doping and temperature", "of": {"carriers": "electrons"}, "method": {"name": "Boltzmann equation at a constant relaxation time, on HSE06's bands with spin–orbit coupling, as our own script fitted them to its levels and r²SCAN's", "program": "The DFT code and BoltzTraP2 26.3.1", "known_error": "In our only tests with gaps over 1 eV in r²SCAN, on three oxides and TiCoSb, whose gaps reach 2.2 eV, it fell short of all 14 measured coefficients, typically by a third."}, "notes": ["BoltzTraP2 interpolated the bands from 230 k-points that symmetry leaves distinct, and misses further points near the edges by about 1 meV.", "Each mass is that of one parabolic band with as many electrons and the same conductivity or Seebeck coefficient.", "The values without an axis are for grains of all orientations side by side.", "While one sign of carrier conducts, the coefficient depends on how the relaxation time changes with energy, and not on its length. The second set of values has scattering in proportion to the density of states, which in doped crystals missed measurements by more, nearly always falling short, and sometimes had the wrong sign.", "The highest power factor is sought among the dopings of 10¹⁷ to 10²¹ per cm³ that give the coefficient the carriers' own sign, and leave the Fermi level within 0.5 eV of the gap.", "Doping only moves the Fermi level in the static crystal's bands, which is crude at 10²¹ per cm³. Phonon drag and polarons are left out, and whether the crystal can be so doped or so heated isn't calculated.", "The remaining notes are on the crystal's structure and ground state.", "r²SCAN puts Cu's and Ag's filled d levels too high, so such a compound's gap is typically 0.8 to 1.5 eV too narrow, and can close."], "caution": "Some of these results are doubtful; see the notes after them.", "values": {"net_doping_per_cm3": [1e+18, 1e+19, 1e+20, 1e+21], "seebeck_coefficient_microvolt_per_K": {"300 K": [-366, -179, -52, null], "600 K": [-456, -262, -99, null], "900 K": [-510, -314, -137, null]}, "seebeck_coefficient_with_scattering_by_density_of_states_microvolt_per_K": {"300 K": [-317, -139, -32, null], "600 K": [-407, -216, -66, null], "900 K": [-459, -265, -96, null]}, "seebeck_coefficient_by_axis_microvolt_per_K": {"a": {"300 K": [-366, -179, -52, null], "600 K": [-456, -262, -99, null], "900 K": [-510, -314, -137, null]}, "c": {"300 K": [-366, -179, -52, null], "600 K": [-456, -262, -99, null], "900 K": [-510, -314, -137, null]}}, "conductivity_over_relaxation_time_1e18_per_ohm_m_s": {"300 K": [0.075, 0.74, 7.0, null], "600 K": [0.073, 0.72, 6.9, null], "900 K": [0.071, 0.71, 6.8, null]}, "conductivity_over_relaxation_time_by_axis_1e18_per_ohm_m_s": {"a": {"300 K": [0.076, 0.76, 7.2, null], "600 K": [0.074, 0.74, 7.1, null], "900 K": [0.072, 0.72, 6.9, null]}, "c": {"300 K": [0.072, 0.71, 6.7, null], "600 K": [0.07, 0.69, 6.6, null], "900 K": [0.068, 0.68, 6.5, null]}}, "fermi_level_above_the_conduction_band_bottom_eV": {"300 K": [-0.04, 0.03, 0.2, null], "600 K": [-0.14, -0.02, 0.19, null], "900 K": [-0.27, -0.08, 0.17, null]}, "conductivity_mass_in_electron_masses": {"300 K": [0.38, 0.38, 0.4, null], "600 K": [0.39, 0.39, 0.41, null], "900 K": [0.4, 0.4, 0.41, null]}, "seebeck_mass_in_electron_masses": {"300 K": [0.37, 0.37, 0.38, null], "600 K": [0.37, 0.37, 0.38, null], "900 K": [0.38, 0.38, 0.39, null]}, "highest_power_factor_over_relaxation_time_1e10_W_per_m_K2_s": {"300 K": 2.5, "600 K": 7.0, "900 K": 13}, "doping_at_that_power_factor_per_cm3": {"300 K": 2e+19, "600 K": 6e+19, "900 K": 1e+20}, "seebeck_coefficient_at_that_power_factor_microvolt_per_K": {"300 K": -133, "600 K": -130, "900 K": -134}, "gap_of_these_bands_eV": 2.75}, "structure": {"cell": {"a": 5.048, "c": 8.002}, "sites": [["Ag", "2a", 0, 0, 0], ["Zn", "2c", 0, 0.5, 0.25], ["As", "2b", 0, 0, 0.5], ["O", "8g", 0.1661, 0.2216, 0.3805]], "relaxed_in": "r²SCAN", "starting_structure": "a calculated one from the Alexandria database"}, "ground_state": {"method": "r²SCAN", "program": "dft", "energy_above_hull_meV_per_atom": 19, "magnetic_order": "none"}, "notes_on_the_results": {"notes": ["The bands are r²SCAN's, corrected by a fit to HSE06's own levels at 52 k-points. Near the edges the fit misses a point that is left out of it by about 1 meV, on average.", "The bands have a gap of 2.75 eV, against a gap of 1.44 eV in r²SCAN with spin–orbit coupling.", "Within 0.3 eV of their bottom, the conduction bands have minima at Γ (one valley).", "A null Seebeck coefficient at one doping is where the Fermi level would lie over 0.5 eV beyond the gap, which wasn't calculated."]}, "run_times": {"this_property": ["r²SCAN+SOC single point with band energies, 2 runs (7 atoms, 5×5×5 k-mesh): 18 s (bands at 67 k-points) and 26 s (bands at 166 k-points) on 16 vCPUs (Intel Xeon).", "r²SCAN+SOC single point with band energies, 3 runs (7 atoms, 5×5×5 k-mesh): from 23 s (bands at 13 k-points) to 37 s (bands at 24 k-points) on 4 vCPUs (Intel Xeon), summing to 94 s.", "Gaussian-process model of a hybrid's correction to the bands, 3 runs: 1 to 2 s each on 4 vCPUs (AMD EPYC), summing to 5 s.", "HSE06+SOC single point with band energies, 2 runs (7 atoms, 4×4×4 k-mesh, light settings): 37 s (bands at 17 k-points) and 1.8 min (bands at 21 k-points) on 16 vCPUs.", "BoltzTraP2, band interpolation and Boltzmann transport (7 atoms, 10 bands, 230 irreducible k-points): 13 s on 4 vCPUs (AMD EPYC).", "BoltzTraP2, band interpolation and search for valleys (7 atoms, 10 bands, 230 irreducible k-points): 5 s on 4 vCPUs (AMD EPYC).", "Together these used 57 vCPU-minutes."]}}